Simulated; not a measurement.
{"formula": "GaNb4Se8", "space_group": "F-43m", "property": "vacancy", "of": {"defect": "Se vacancy", "charge": 0}, "method": {"name": "r²SCAN supercell, relaxed in a fixed cell", "program": "dft", "known_error": "In 25 pure metals the vacancy's energy was 0.3 eV from the measured one on average and up to 1.1 eV off; no alloy or metallic compound was checked, and of magnetic compounds only two oxides, whose O vacancies were 0.3 and 0.9 eV too high."}, "notes": ["An element's sites are numbered in the order in which the structure lists them."], "caution": "The crystal's structure or ground state is in some doubt; see the notes after the results.", "values": {"formation_energy_with_its_atom_put_in_its_element_eV": null, "element_as": null, "change_of_net_moment_muB": null}, "structure": {"cell": {"a": 10.492}, "sites": [["Ga", "4a", 0, 0, 0], ["Nb", "16e", 0.3973, 0.3973, 0.3973], ["Se", "16e", 0.134, 0.134, 0.134], ["Se", "16e", 0.6343, 0.6343, 0.6343]], "relaxed_in": "r²SCAN", "starting_structure": "a measured one from the Crystallography Open Database"}, "ground_state": {"method": "r²SCAN", "program": "dft", "energy_above_hull_meV_per_atom": 10, "magnetic_order": "ferromagnetic", "kind_of_order_is_decided_in_this_method": false}, "notes_on_the_results": {"notes": ["Its energy isn't settled. The crystal itself has a lower form, into which the defect lets it relax. With the atom put back, the supercell of 52 atoms relaxes to 9 meV per atom under the crystal, or 0.46 eV in all. There Nb has moved furthest, by 0.12 Å, and to within 0.1 Å the space group is R3m. In a metal, so small a gain may come from the sampling of k-points. In a supercell of 52 atoms that repeats every 10.5 Å, the calculation gave 2.91 eV for the vacancy on Se1, against trigonal Se (space group P3_121). The vacancy is set against the supercell relaxed without it, which lies 0.46 eV under the undistorted crystal. The cell's net moment changed by +1.68 μB. A lone vacancy's energy in this crystal may be very different, so nothing here counts as a value. A learned potential (PET-OMat) gave DFT its first guess.", "The remaining notes are on the crystal's structure and ground state.", "The magnetic order is undecided, since the lowest states are too close to rank with confidence. DFT often gives a metal weak moments that the real one lacks, so this one's may not be real."]}, "run_times": {"this_property": ["The learned potential PET-OMat, relaxations of a supercell with a vacancy (51 atoms, 2 defect positions): 48 s on 16 vCPUs (AMD EPYC).", "r²SCAN relaxation in a fixed cell, 4 runs (3×3×3 k-mesh, spin-polarised): from 2.6 min (52 atoms, 8 steps) to 3.8 min (51 atoms, 7 steps) on 16 vCPUs (AMD EPYC), summing to 13 min.", "r²SCAN single point, 6 runs (spin-polarised): from 13 s (13 atoms, 8×8×8 k-mesh) to 3.8 min (51 atoms, 128 k-points) on 16 vCPUs (AMD EPYC), summing to 14 min.", "r²SCAN single point (13 atoms, 108 k-points, spin-polarised): 20 s on 4 vCPUs (AMD EPYC).", "Together these used 7.4 vCPU-hours.", "Its runs, timed or not, include those on the perfect crystal, but not any shared ones behind its element's energy."]}}